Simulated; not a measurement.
{"series": "On β-ZrF₄(100) with one added ZrF₄ unit, one Zr atom takes one HCOO after another", "what_changes": "their number", "about": "These values are gathered from the members' own records, and the series may have further members that aren't given here. A pair of members is compared in the methods that have both. The methods disagree on it if two put it in opposite orders, each by more than any stated margin, and it's otherwise too close to tell if one is within that margin. Signs are counted likewise. A percentage is null where the mean size is within the margin. Agreement between methods doesn't show that they're right.", "quantities": [{"quantity": "the energy to take up the last ligand from its acid, in eV", "methods_and_checks": ["A model of a step in thermal atomic layer etching. Materials and reagents are varied systematically, so this pair needn't be a known or workable etch. Each value is the energy of its equation's right side less the left, so a large positive one is a very unfavourable step. What isn't in square brackets is a gas. Each gas is the one written molecule, though some would condense or form dimers, as those of Al and Ga do strongly. Plane-wave PAW DFT, with no zero-point terms. Learned potentials proposed the structures, r²SCAN+rVV10 converged them, and any other method is a single point on those. RPBE has no dispersion term, so can put a state that dispersion binds, as it does a large adsorbed molecule, far too high. This sort missed our check against the temperatures at which chlorosilanes and TiCl₄ begin to etch fluoride powders, which tests only an order. Over 17 cases, the energy of an atom's whole removal from one flat face in r²SCAN+rVV10 put 28 of 38 like pairs (74%) in the measured order, where the mark was 75% and chance gives 50%. Those cases rest on seven slabs, and no other ligand or sort of surface was tested. With two or more ligands on the atom, one search alone can miss a far lower form. "], "members": [{"member": "1", "note": "[surface] + HCOOH → [Zr with 1 HCOO] + HF. It starts from a rebuilt surface, 0.06 eV below the prepared one in r²SCAN+rVV10, in which the Zr atom has 6 F as neighbours. HSE06-D3(BJ), rev-vdW-DF2 and above all RPBE put the prepared surface below the rebuilt one, which shifts their values wherever only one side is rebuilt.", "r²SCAN+rVV10": -0.52, "ωB97M-V": -0.56}, {"member": "2", "note": "[Zr with 1 HCOO] + HCOOH → [Zr with 2 HCOO] + HF. It starts from a rebuilt surface, 0.06 eV below the prepared one in r²SCAN+rVV10, in which the Zr atom has 6 F as neighbours. HSE06-D3(BJ), rev-vdW-DF2 and above all RPBE put the prepared surface below the rebuilt one, which shifts their values wherever only one side is rebuilt.", "rev-vdW-DF2": -0.39}, {"member": "3", "note": "[Zr with 2 HCOO] + HCOOH → [Zr with 3 HCOO] + HF. It starts from a rebuilt surface, 0.06 eV below the prepared one in r²SCAN+rVV10, in which the Zr atom has 6 F as neighbours. HSE06-D3(BJ), rev-vdW-DF2 and above all RPBE put the prepared surface below the rebuilt one, which shifts their values wherever only one side is rebuilt.", "r²SCAN+rVV10": -0.07, "HSE06-D3(BJ)": -0.18, "rev-vdW-DF2": -0.08, "RPBE": -0.01, "ωB97M-V": -0.09}, {"member": "4", "note": "[Zr with 3 HCOO] + HCOOH → [Zr with 4 HCOO] + HF. It starts from a rebuilt surface, 0.06 eV below the prepared one in r²SCAN+rVV10, in which the Zr atom has 6 F as neighbours. HSE06-D3(BJ), rev-vdW-DF2 and above all RPBE put the prepared surface below the rebuilt one, which shifts their values wherever only one side is rebuilt.", "r²SCAN+rVV10": 0.12, "HSE06-D3(BJ)": 0.15, "rev-vdW-DF2": 0.16, "RPBE": 0.64, "ωB97M-V": 0.1}]}, {"quantity": "the energy for the atom to leave with its ligands, in eV", "methods_and_checks": ["A model of a step in thermal atomic layer etching. Materials and reagents are varied systematically, so this pair needn't be a known or workable etch. Each value is the energy of its equation's right side less the left, so a large positive one is a very unfavourable step. What isn't in square brackets is a gas. Each gas is the one written molecule, though some would condense or form dimers, as those of Al and Ga do strongly. Plane-wave PAW DFT, with no zero-point terms. Learned potentials proposed the structures, r²SCAN+rVV10 converged them, and any other method is a single point on those. RPBE has no dispersion term, so can put a state that dispersion binds, as it does a large adsorbed molecule, far too high. This sort missed our check against the temperatures at which chlorosilanes and TiCl₄ begin to etch fluoride powders, which tests only an order. Over 17 cases, the energy of an atom's whole removal from one flat face in r²SCAN+rVV10 put 28 of 38 like pairs (74%) in the measured order, where the mark was 75% and chance gives 50%. Those cases rest on seven slabs, and no other ligand or sort of surface was tested. With two or more ligands on the atom, one search alone can miss a far lower form. "], "members": [{"member": "1", "note": "[Zr with 1 HCOO] → [vacancy] + ZrF₃(HCOO). It starts from a rebuilt surface, 0.06 eV below the prepared one in r²SCAN+rVV10, in which the Zr atom has 6 F as neighbours. HSE06-D3(BJ), rev-vdW-DF2 and above all RPBE put the prepared surface below the rebuilt one, which shifts their values wherever only one side is rebuilt.", "r²SCAN+rVV10": 2.83, "HSE06-D3(BJ)": 2.22, "rev-vdW-DF2": 1.85, "ωB97M-V": 2.88}, {"member": "2", "note": "[Zr with 2 HCOO] → [vacancy] + ZrF₂(HCOO)₂. It starts from a rebuilt surface, 0.06 eV below the prepared one in r²SCAN+rVV10, in which the Zr atom has 6 F as neighbours. HSE06-D3(BJ), rev-vdW-DF2 and above all RPBE put the prepared surface below the rebuilt one, which shifts their values wherever only one side is rebuilt.", "r²SCAN+rVV10": 3.36, "HSE06-D3(BJ)": 2.87, "rev-vdW-DF2": 2.49, "RPBE": 0.05, "ωB97M-V": 3.44}, {"member": "3", "note": "[Zr with 3 HCOO] → [vacancy] + ZrF(HCOO)₃. It starts from a rebuilt surface, 0.06 eV below the prepared one in r²SCAN+rVV10, in which the Zr atom has 6 F as neighbours. HSE06-D3(BJ), rev-vdW-DF2 and above all RPBE put the prepared surface below the rebuilt one, which shifts their values wherever only one side is rebuilt.", "r²SCAN+rVV10": 3.54, "HSE06-D3(BJ)": 3.22, "rev-vdW-DF2": 2.77, "RPBE": 0.48, "ωB97M-V": 3.65}, {"member": "4", "note": "[Zr with 4 HCOO] → [vacancy] + Zr(HCOO)₄. It starts from a rebuilt surface, 0.06 eV below the prepared one in r²SCAN+rVV10, in which the Zr atom has 6 F as neighbours. HSE06-D3(BJ), rev-vdW-DF2 and above all RPBE put the prepared surface below the rebuilt one, which shifts their values wherever only one side is rebuilt.", "r²SCAN+rVV10": 3.66, "HSE06-D3(BJ)": 3.36, "rev-vdW-DF2": 2.93, "RPBE": 0.39, "ωB97M-V": 3.78}]}, {"quantity": "the energy of the whole removal from this site, in eV", "methods_and_checks": ["A model of a step in thermal atomic layer etching. Materials and reagents are varied systematically, so this pair needn't be a known or workable etch. Each value is the energy of its equation's right side less the left, so a large positive one is a very unfavourable step. What isn't in square brackets is a gas. Each gas is the one written molecule, though some would condense or form dimers, as those of Al and Ga do strongly. Plane-wave PAW DFT, with no zero-point terms. Learned potentials proposed the structures, r²SCAN+rVV10 converged them, and any other method is a single point on those. RPBE has no dispersion term, so can put a state that dispersion binds, as it does a large adsorbed molecule, far too high. This sort missed our check against the temperatures at which chlorosilanes and TiCl₄ begin to etch fluoride powders, which tests only an order. Over 17 cases, the energy of an atom's whole removal from one flat face in r²SCAN+rVV10 put 28 of 38 like pairs (74%) in the measured order, where the mark was 75% and chance gives 50%. Those cases rest on seven slabs, and no other ligand or sort of surface was tested. With two or more ligands on the atom, one search alone can miss a far lower form. "], "members": [{"member": "1", "note": "[surface] + HCOOH → [vacancy] + ZrF₃(HCOO) + HF. It starts from a rebuilt surface, 0.06 eV below the prepared one in r²SCAN+rVV10, in which the Zr atom has 6 F as neighbours. HSE06-D3(BJ), rev-vdW-DF2 and above all RPBE put the prepared surface below the rebuilt one, which shifts their values wherever only one side is rebuilt.", "r²SCAN+rVV10": 2.31, "HSE06-D3(BJ)": 1.77, "rev-vdW-DF2": 1.5, "ωB97M-V": 2.32}, {"member": "2", "note": "[surface] + 2 HCOOH → [vacancy] + ZrF₂(HCOO)₂ + 2 HF. It starts from a rebuilt surface, 0.06 eV below the prepared one in r²SCAN+rVV10, in which the Zr atom has 6 F as neighbours. HSE06-D3(BJ), rev-vdW-DF2 and above all RPBE put the prepared surface below the rebuilt one, which shifts their values wherever only one side is rebuilt.", "r²SCAN+rVV10": 2.48, "HSE06-D3(BJ)": 1.97, "rev-vdW-DF2": 1.74, "RPBE": 0.01, "ωB97M-V": 2.46}, {"member": "3", "note": "[surface] + 3 HCOOH → [vacancy] + ZrF(HCOO)₃ + 3 HF. It starts from a rebuilt surface, 0.06 eV below the prepared one in r²SCAN+rVV10, in which the Zr atom has 6 F as neighbours. HSE06-D3(BJ), rev-vdW-DF2 and above all RPBE put the prepared surface below the rebuilt one, which shifts their values wherever only one side is rebuilt.", "r²SCAN+rVV10": 2.59, "HSE06-D3(BJ)": 2.14, "rev-vdW-DF2": 1.93, "ωB97M-V": 2.57}, {"member": "4", "note": "[surface] + 4 HCOOH → [vacancy] + Zr(HCOO)₄ + 4 HF. It starts from a rebuilt surface, 0.06 eV below the prepared one in r²SCAN+rVV10, in which the Zr atom has 6 F as neighbours. HSE06-D3(BJ), rev-vdW-DF2 and above all RPBE put the prepared surface below the rebuilt one, which shifts their values wherever only one side is rebuilt.", "r²SCAN+rVV10": 2.83, "HSE06-D3(BJ)": 2.43, "rev-vdW-DF2": 2.25, "ωB97M-V": 2.8}]}, {"quantity": "the energy of the whole removal from the bulk crystal, in eV", "methods_and_checks": ["A model of a step in thermal atomic layer etching. Materials and reagents are varied systematically, so this pair needn't be a known or workable etch. Each value is the energy of its equation's right side less the left, so a large positive one is a very unfavourable step. What isn't in square brackets is a gas. Each gas is the one written molecule, though some would condense or form dimers, as those of Al and Ga do strongly. Plane-wave PAW DFT, with no zero-point terms. Learned potentials proposed the structures, r²SCAN+rVV10 converged them, and any other method is a single point on those. RPBE has no dispersion term, so can put a state that dispersion binds, as it does a large adsorbed molecule, far too high. This sort missed our check against the temperatures at which chlorosilanes and TiCl₄ begin to etch fluoride powders, which tests only an order. Over 17 cases, the energy of an atom's whole removal from one flat face in r²SCAN+rVV10 put 28 of 38 like pairs (74%) in the measured order, where the mark was 75% and chance gives 50%. Those cases rest on seven slabs, and no other ligand or sort of surface was tested. With two or more ligands on the atom, one search alone can miss a far lower form. "], "members": [{"member": "1", "note": "[Zr's share of the crystal] + HCOOH → ZrF₃(HCOO) + HF.", "r²SCAN+rVV10": 2.8, "HSE06-D3(BJ)": 2.52, "rev-vdW-DF2": 2.18, "RPBE": 0.81, "ωB97M-V": 2.83}, {"member": "2", "note": "[Zr's share of the crystal] + 2 HCOOH → ZrF₂(HCOO)₂ + 2 HF.", "r²SCAN+rVV10": 2.97, "HSE06-D3(BJ)": 2.72, "rev-vdW-DF2": 2.42, "RPBE": 1.25, "ωB97M-V": 2.96}, {"member": "3", "note": "[Zr's share of the crystal] + 3 HCOOH → ZrF(HCOO)₃ + 3 HF.", "r²SCAN+rVV10": 3.09, "HSE06-D3(BJ)": 2.89, "rev-vdW-DF2": 2.61, "RPBE": 1.67, "ωB97M-V": 3.08}, {"member": "4", "note": "[Zr's share of the crystal] + 4 HCOOH → Zr(HCOO)₄ + 4 HF.", "r²SCAN+rVV10": 3.32, "HSE06-D3(BJ)": 3.17, "rev-vdW-DF2": 2.93, "RPBE": 2.22, "ωB97M-V": 3.31}], "agreement": {"margin": 0.03, "all methods but RPBE": {"on_each_member's_sign": {"agree": 4, "disagree": 0}, "on_each_pair's_order": {"agree": 6, "disagree": 0}}, "all methods": {"on_each_member's_sign": {"agree": 4, "disagree": 0}, "on_each_pair's_order": {"agree": 6, "disagree": 0}}, "HSE06-D3(BJ) against r²SCAN+rVV10": {"on_each_member's_sign": {"agree": 4, "disagree": 0}, "on_each_pair's_order": {"agree": 6, "disagree": 0}, "mean_difference": -0.22, "mean_absolute_difference_as_percent_of_the_mean_size": 7.2, "mean_absolute_difference_in_changes_between_members_as_percent_of_their_mean_size": 26.2}, "rev-vdW-DF2 against r²SCAN+rVV10": {"on_each_member's_sign": {"agree": 4, "disagree": 0}, "on_each_pair's_order": {"agree": 6, "disagree": 0}, "mean_difference": -0.51, "mean_absolute_difference_as_percent_of_the_mean_size": 16.7, "mean_absolute_difference_in_changes_between_members_as_percent_of_their_mean_size": 45.2}, "ωB97M-V against r²SCAN+rVV10": {"on_each_member's_sign": {"agree": 4, "disagree": 0}, "on_each_pair's_order": {"agree": 6, "disagree": 0}, "mean_difference": 0.0, "mean_absolute_difference_as_percent_of_the_mean_size": 0.5, "mean_absolute_difference_in_changes_between_members_as_percent_of_their_mean_size": 7.1}, "RPBE against r²SCAN+rVV10": {"on_each_member's_sign": {"agree": 4, "disagree": 0}, "on_each_pair's_order": {"agree": 6, "disagree": 0}, "mean_difference": -1.56, "mean_absolute_difference_as_percent_of_the_mean_size": 51.1, "mean_absolute_difference_in_changes_between_members_as_percent_of_their_mean_size": 176.8}}}]}